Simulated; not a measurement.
{"formula": "Co2Zn", "space_group": "I4/mmm", "property": "magnetocrystalline anisotropy and orbital moments", "method": {"name": "r²SCAN with spin–orbit coupling, in the projected form, by second variation, summed by tetrahedra", "program": "dft", "known_error": "On 20 ferromagnetic metals in our tests, given their measured structures and orders, it had the measured easy direction for 16 and the anisotropy constant within a factor of two for 10, but another order can reverse its sign. r²SCAN has no unique form for spins that can tilt. On 60 random magnets with small cells, in the DFT code but with smearing, older PAW data and coarser k-meshes, the spin–orbit part in its multicollinear form, which we trust less, differed from the projected form's by a median of 21%, and had the other sign for 6. In the projected form, second variation came within 10% of self-consistent runs for 56 of the 58 of those that had both."}, "notes": ["The anisotropy field is 2K/M, the magnetic hardness is √(K/μ₀M²), and the bound on the energy product is for a coercivity as large as that field.", "The anisotropy is for 0 K, and includes the dipolar energy. We haven't tested the orbital moments against measurements.", "The remaining notes are on the crystal's structure and ground state.", "r²SCAN puts the magnetic metals Cr, Fe and Co too low in energy beside many of their compounds, so one that has been made can seem unstable, most of all where that element is among its competing phases.", "r²SCAN can give a metal moments that are too large, or that the real one lacks, and can choose the wrong order."], "caution": "The crystal's structure or ground state is in some doubt; see the notes after the results.", "values": {"anisotropy_constant_MJ_per_m3": 0.16, "anisotropy_energy_meV_per_magnetic_atom": 0.017, "easy_axis": "c", "direction_is_clear_of_the_k_point_error": true, "anisotropy_field_T": 0.37, "magnetic_hardness_parameter": 0.41, "bound_on_the_energy_product_kJ_per_m3": 213, "spin_magnetisation_T": 1.09, "orbital_moments_μB": {"spins along c": {"Co": 0.077}, "spins along a": {"Co": 0.075}}}, "structure": {"cell": {"a": 2.588, "c": 10.355}, "sites": [["Co", "4e", 0, 0, 0.3253], ["Zn", "2a", 0, 0, 0]], "relaxed_in": "r²SCAN", "starting_structure": "a calculated one from the Alexandria database"}, "ground_state": {"method": "r²SCAN", "program": "dft", "energy_above_hull_meV_per_atom": 50, "magnetic_order": "ferromagnetic"}, "notes_on_the_results": {"notes": ["Spin–orbit coupling is added to the collinear state by second variation. In r²SCAN the spin moments within atomic spheres are Co 1.76, Zn −0.05 μB.", "The easy axis is c. Spins at right angles to it, along a, cost 0.0175 meV per magnetic atom more, so K = 0.162 MJ/m³, to within about 0.034 from the k-points and how they are summed.", "In meV per magnetic atom, the energy along a less that along c is made of +0.045 from spin–orbit coupling in second variation with smearing, −0.007 from removing the smearing and −0.020 from the dipolar fields between the atoms (without a sample's shape). Half the change in each element's spin–orbit energy is Co +0.046, Zn +0.001. That splits what two elements cause together equally between them, and would add up to the first part if second order were exact.", "Orbital moments are means over a site's atoms, projected on orthogonalised (Löwdin) atomic orbitals, in second variation, and positive where parallel to the atom's spin.", "The dipolar part is summed over the spin density of the run without spin–orbit coupling. It leaves out each atom's field on itself, taking an atom to be all the points that lie nearest to it. With touching spheres as the atoms, it would be −0.0196 meV per magnetic atom, in place of −0.0203.", "In its projected form, r²SCAN sees the spin density only along the direction that is being tested, so a tilt of the spins away from that direction has no exchange field.", "The finest k-mesh has 9,000 points. The directions' energies are summed on it by tetrahedra, which have no smearing but converge more slowly with the k-mesh. The density, the spin and orbital moments and the elements' shares have a Gaussian smearing of 0.1 eV. The PAW data and the cutoff, of 561 eV, are the defaults of the DFT code.", "The remaining notes are on the crystal's structure and ground state.", "Learned potentials relaxed some other structures of this formula and put them higher, and DFT didn't calculate them, so one may still be lower."]}, "run_times": {"this_property": ["r²SCAN single point (3 atoms, 1,125 k-points, spin-polarised): 6 s on 4 vCPUs (Intel Xeon).", "NumPy and SciPy, dipolar sum over the spin density: 1 s on 4 vCPUs (Intel Xeon).", "r²SCAN single point with force-theorem magnetic anisotropy, continued from the converged state (3 atoms, 1,125 k-points, 9,000-point k-mesh for the non-self-consistent bands, spin-polarised): 38 s on 4 vCPUs (Intel Xeon).", "Together these used 3.0 vCPU-minutes."]}}